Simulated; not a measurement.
{"formula": "YAg2O4", "space_group": "C2/c", "property": "magnetic ground state among collinear orders", "method": {"name": "r²SCAN", "program": "dft", "known_error": "On insulators without a U in our tests, it told rightly whether a magnet has a net moment or is an antiferromagnet in 124 of 135, missed measured ordered moments by 0.4 μB on average, and gave an order to 9 of 22 that really have none. Its competing phases and elements may have used one too. Put on one zero, their energies agreed within 0.13 meV per atom in nine of ten, but about one magnetic run in fifty ended in another state."}, "notes": ["The moments are spins alone, and a site's is that within a sphere whose radius is about 0.4 of its atom's shortest bond.", "A label such as Ag1 counts that element's sites, in the structure's order."], "caution": "Some of these results are doubtful; see the notes after them.", "values": {"magnetic_order": "antiferromagnetic", "kind_of_order_is_decided_in_this_method": true, "net_moment_μB_per_formula_unit": 0.0, "site_moments_μB": {"Ag1": [0.38, -0.38], "O1": [0.12, -0.12], "O2": [0.12, -0.12]}, "list_of_orders": [{"order": "the ground state's order (spins opposed in all of the Ag1–Ag1 pairs at 2.94 Å, none at 5.84 Å and none at 5.98 Å)", "energy_meV_per_magnetic_atom": -14.6}, {"order": "spins opposed in all of the Ag1–Ag1 pairs at 2.94 Å, all at 5.84 Å and none at 5.98 Å", "energy_meV_per_magnetic_atom": -11.7}, {"order": "spins opposed in half of the Ag1–Ag1 pairs at 2.94 Å, none at 5.84 Å and none at 5.98 Å", "energy_meV_per_magnetic_atom": -9.1}, {"order": "spins opposed in half of the Ag1–Ag1 pairs at 2.94 Å, half at 5.84 Å and none at 5.98 Å", "energy_meV_per_magnetic_atom": -8.3}, {"order": "parallel spins", "energy_meV_per_magnetic_atom": 0}]}, "structure": {"cell": {"a": 8.176, "b": 10.045, "c": 5.866, "beta": 133.07}, "sites": [["Ag", "4a", 0, 0, 0], ["Ag", "4c", 0.25, 0.25, 0], ["Y", "4e", 0, 0.3751, 0.25], ["O", "8f", 0.1686, 0.1838, 0.2335], ["O", "8f", 0.1842, 0.4288, 0.0798]], "relaxed_in": "r²SCAN", "starting_structure": "a calculated one from the Open Quantum Materials Database"}, "ground_state": {"method": "r²SCAN", "program": "dft", "energy_above_hull_meV_per_atom": 0}, "notes_on_the_results": {"notes": ["By their coarse meshes of k-points, the list's energies can be several meV off.", "Spins are opposed in all of the Ag1–Ag1 pairs at 2.93 Å. The spins form alternating (1 0 −1) layers, 2.9 Å apart.", "This is the lowest state found from ten collinear starts. The list's distances and energies, per magnetic atom, are from rougher runs with fewer k-points, on the structure relaxed from parallel spins. With the two compared states relaxed and with the full k-points, this state lies 14.8 meV per magnetic atom below parallel spins. The list leaves out further states, from −5.7 up. In the list, the state at 0 is a metal. The atoms that count as magnetic here are half of the Ag.", "Without a U, the gap in r²SCAN of a compound with moments on an open d shell can be several times too narrow."]}}